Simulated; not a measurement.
{"material": "YB₂ on 3C-SiC(001)", "family": "contacts to silicon carbide", "design": {"semiconductor": "3C-SiC", "face": "(001)", "contact": "YB2"}, "name": "YB₂ on 3C-SiC(001)", "semiconductor": "3C-SiC", "semiconductor_face": "(001)", "contact": "YB2", "contact_structure": "relaxed from COD 1510853", "contact_space_group": "P6/mmm", "spin": "none, so any magnetic order is left out", "terminating_element": null, "segregated_element": null, "method": "Periodic cells of alternating semiconductor and contact, each with two interfaces and its own orientation of the contact, which takes the strain. The learned potential PET-MAD chose each cell's endings and arrangement. Our DFT code then relaxed all but the semiconductor's middle in r²SCAN (PAW, 480 eV). A barrier joins r²SCAN's Fermi level to the bulk's HSE06 band edges through the electrostatic potential in that middle, with spin–orbit coupling in the valence edge. It and the interface energy are means of the cell's two interfaces. The interface energy is against the bulk semiconductor and the strained contact, whose strain energy is the learned potential's, at the chemical potentials given, which are in the middle of any range that is left free, and against the pure element for any added atoms. That with no reservoir has each cell at the potentials that favour it least, of those that the two crystals allow. A relaxation has settled once its forces are under 0.12 eV/Å and the next step promises under 0.03 eV, or once they are under 0.35 eV/Å and two steps have gained under 0.03 eV.", "check_against_measurements": {"summary": "This method failed its comparison with measurements on such contacts. Against 8 published barriers of cleanly laid or reacted contacts on bare 6H-SiC, it was 0.39 eV off (root mean square), and 0.18 eV too high on average. Seven more, on oxygen-covered 3C-SiC, were 0.71 eV too low. Over all 15, the difference between two contacts was 0.51 eV off, which is worse than the 0.41 eV of predicting none, and had the right sign in only 12 of 23 pairs that differ by 0.2 eV or more. Most compounds, and interface energies, are unchecked. The calculated gaps are 0.11 to 0.14 eV under the measured ones in Hara's thesis (Kyoto University). So these values are this method's, and aren't known to be a real contact's.", "properties": {}}, "notes": ["with one cell, the barrier is that of the arrangement found, and another search could give a different one", "every interface is clean and at 0 K; the search lets the outer 3 to 4 Å of each crystal mix, which for a reactive metal can take up most or all of the contact, as that may be only 11 Å thick", "the search is short and can miss the lowest arrangement, and the barriers have no image lowering or band bending", "the k-mesh is shifted to leave out the zone's centre, so states at a band's very edge aren't sampled; a negative barrier means that the Fermi level lies in the band, and its size is rough", "VASP supplied the band edges' small steps from the k-mesh to the true extrema, and the spin–orbit shift"], "electron_barrier_eV": 0.56, "hole_barrier_eV": 1.66, "hse06_band_gap_eV": 2.22, "interface_energy_J_per_m2": 2.01, "interface_energy_with_no_reservoir_J_per_m2": 2.09, "values_are": "means over the cells", "cells_without_a_result": 0, "barrier_standard_error_eV": 0.27, "barrier_standard_error_is": "from the 0.27 eV by which such a contact's cells usually scatter", "chemical_potentials_against_the_elements_eV": {"Si": -0.36, "C": -0.36, "Y": -0.96, "B": -0.48}, "cells": [{"contact_face": "(10-11)", "contact_strains_percent": [1.3, -1.6], "area_angstrom2": 47.4, "formula": "C50B31Si50Y15", "electron_barrier_eV": 0.56, "hole_barrier_eV": 1.66, "interface_energy_J_per_m2": 2.01, "rough_electron_barriers_at_the_semiconductors_upper_and_lower_faces_from_the_field_in_its_middle_eV": [0.34, 0.78], "k_mesh": [4, 4, 1], "largest_force_eV_per_angstrom": 0.174, "relaxation_settled": true, "thickest_mixed_layer_angstrom": 0.0, "contact_atoms": 46, "contact_atoms_over_3.6_angstrom_from_the_semiconductors": 27, "structure_from_the_learned_potential": {"lattice_angstrom": [[3.079, 6.157, 0.0], [-6.157, 3.079, 0.0], [-1.542, -2.616, 33.838]], "species": ["B", "B", "B", "Y", "Y", "B", "Y", "B", "B", "B", "C", "C", "C", "C", "C", "Si", "Si", "Si", "Si", "Si", "C", "C", "C", "C", "C", "Si", "Si", "Si", "Si", "Si", "C", "C", "C", "C", "C", "Si", "Si", "Si", "Si", "Si", "C", "C", "C", "C", "C", "Si", "Si", "Si", "Si", "Si", "C", "C", "C", "C", "C", "Si", "Si", "Si", "Si", "Si", "C", "C", "C", "C", "C", "Si", "Si", "Si", "Si", "Si", "C", "C", "C", "C", "C", "Si", "Si", "Si", "Si", "Si", "C", "C", "C", "C", "C", "Si", "Si", "Si", "Si", "Si", "C", "C", "C", "C", "C", "Si", "Si", "Si", "Si", "Si", "C", "C", "C", "C", "C", "Si", "Si", "Si", "Si", "Si", "B", "B", "B", "Y", "Y", "Y", "B", "B", "B", "B", "B", "B", "Y", "Y", "Y", "B", "B", "B", "B", "B", "B", "Y", "Y", "Y", "B", "B", "B", "B", "B", "B", "Y", "Y", "Y", "B", "B", "B"], "cartesian_positions_angstrom": [[-2.531, 2.763, -11.662], [-2.274, 7.823, -11.595], [0.474, 3.814, -11.512], [-0.114, 6.36, -11.068], [-3.224, 5.37, -10.916], [-4.144, 2.713, -10.904], [-0.135, 1.295, -10.792], [-1.188, 3.553, -10.762], [1.438, 4.484, -10.034], [-1.882, 7.68, -9.923], [-4.602, 3.006, -9.334], [-1.461, 3.188, -9.311], [1.494, 5.964, -9.325], [1.551, 3.14, -9.208], [-1.608, 6.33, -9.199], [-3.038, 3.081, -8.252], [3.027, 6.117, -8.203], [0.026, 3.107, -8.174], [-0.029, 6.151, -8.168], [-3.096, 6.163, -8.102], [-0.008, 1.527, -7.112], [-3.05, 1.557, -7.105], [-3.078, 4.591, -7.079], [-0.017, 4.631, -7.052], [-3.08, 7.716, -7.046], [-4.624, 4.603, -6.006], [-1.532, 1.542, -5.999], [-1.522, 7.708, -5.998], [-1.549, 4.613, -5.98], [1.53, 4.631, -5.975], [-4.615, 3.079, -4.897], [1.536, 3.073, -4.906], [1.537, 6.167, -4.891], [-1.538, 3.075, -4.893], [-1.539, 6.164, -4.901], [0.0, 6.157, -3.81], [-3.079, 3.079, -3.81], [-3.079, 6.157, -3.81], [0.0, 0.0, -3.81], [0.0, 3.079, -3.81], [-3.079, 1.539, -2.721], [-3.079, 4.618, -2.721], [-3.079, 7.696, -2.721], [0.0, 1.539, -2.721], [0.0, 4.618, -2.721], [1.539, 4.618, -1.633], [-1.539, 1.539, -1.633], [-1.539, 4.618, -1.633], [-1.539, 7.696, -1.633], [-4.618, 4.618, -1.633], [1.539, 6.157, -0.544], [-1.539, 3.079, -0.544], [-1.539, 6.157, -0.544], [-4.618, 3.079, -0.544], [1.539, 3.079, -0.544], [-3.079, 6.157, 0.544], [0.0, 0.0, 0.544], [0.0, 3.079, 0.544], [0.0, 6.157, 0.544], [-3.079, 3.079, 0.544], [-3.079, 7.696, 1.633], [0.0, 1.539, 1.633], [0.0, 4.618, 1.633], [-3.079, 1.539, 1.633], [-3.079, 4.618, 1.633], [-1.539, 4.618, 2.721], [-1.539, 7.696, 2.721], [-4.618, 4.618, 2.721], [1.539, 4.618, 2.721], [-1.539, 1.539, 2.721], [-1.539, 6.157, 3.81], [-4.618, 3.079, 3.81], [1.539, 3.079, 3.81], [1.539, 6.157, 3.81], [-1.539, 3.079, 3.81], [-0.001, 3.077, 4.898], [0.002, 6.154, 4.896], [-3.079, 3.076, 4.898], [-3.079, 6.155, 4.895], [0.001, -0.002, 4.897], [-3.079, 7.694, 5.988], [0.002, 7.69, 5.992], [-3.079, 4.617, 5.991], [-0.001, 4.618, 5.992], [0.001, 1.537, 5.993], [-1.54, 7.684, 7.071], [1.542, 4.614, 7.074], [-1.541, 4.618, 7.077], [-1.536, 1.533, 7.078], [-4.617, 4.619, 7.077], [-4.608, 3.065, 8.153], [-1.517, 3.078, 8.167], [1.525, 6.147, 8.177], [-4.607, 6.164, 8.182], [-1.568, 6.154, 8.188], [-3.058, 3.077, 9.226], [-3.068, 9.21, 9.23], [0.023, 3.092, 9.264], [-0.033, 6.149, 9.262], [-3.097, 6.151, 9.307], [0.087, 1.53, 10.282], [-3.083, 1.566, 10.314], [-3.051, 4.575, 10.372], [-0.035, 4.618, 10.389], [-3.124, 7.701, 10.408], [-1.46, 1.268, 11.226], [-1.545, 7.889, 11.385], [-4.573, 4.336, 11.425], [1.458, 4.978, 11.478], [-1.549, 4.565, 11.483], [-4.873, 3.006, 13.107], [-1.842, 4.069, 13.371], [1.234, 4.924, 13.463], [-2.814, 6.422, 13.479], [0.237, 2.403, 13.487], [0.342, 7.369, 13.575], [-3.498, 3.9, 14.0], [2.608, 5.943, 14.045], [-0.442, 4.924, 14.13], [-3.926, 4.985, 15.484], [-0.811, 0.893, 15.501], [-0.842, 6.018, 15.539], [-4.759, 2.445, 15.849], [-1.692, 3.454, 15.894], [1.407, 4.477, 15.928], [0.527, 1.939, 16.238], [-2.556, 6.047, 16.24], [0.526, 7.069, 16.269], [0.164, 3.03, 17.819], [-2.911, 7.146, 17.793], [-2.918, 2.009, 17.799], [-0.695, 0.487, 18.193], [-3.78, 4.582, 18.173], [-0.697, 5.612, 18.186], [1.513, 4.085, 18.576], [-1.563, 8.196, 18.554], [-1.549, 3.054, 18.569], [1.154, 5.189, 20.138], [-5.002, 3.138, 20.129], [-1.908, 4.139, 20.065], [0.307, 2.621, 20.523], [-2.827, 6.77, 20.432], [-2.803, 1.603, 20.484], [2.506, 6.248, 20.929], [-3.62, 4.153, 20.843], [-0.565, 5.213, 20.836]]}, "structure_relaxed_in_r2scan": {"lattice_angstrom": [[3.079, 6.157, 0.0], [-6.157, 3.079, 0.0], [-1.465, -2.524, 33.843]], "species": ["B", "B", "B", "Y", "Y", "B", "Y", "B", "B", "B", "C", "C", "C", "C", "C", "Si", "Si", "Si", "Si", "Si", "C", "C", "C", "C", "C", "Si", "Si", "Si", "Si", "Si", "C", "C", "C", "C", "C", "Si", "Si", "Si", "Si", "Si", "C", "C", "C", "C", "C", "Si", "Si", "Si", "Si", "Si", "C", "C", "C", "C", "C", "Si", "Si", "Si", "Si", "Si", "C", "C", "C", "C", "C", "Si", "Si", "Si", "Si", "Si", "C", "C", "C", "C", "C", "Si", "Si", "Si", "Si", "Si", "C", "C", "C", "C", "C", "Si", "Si", "Si", "Si", "Si", "C", "C", "C", "C", "C", "Si", "Si", "Si", "Si", "Si", "C", "C", "C", "C", "C", "Si", "Si", "Si", "Si", "Si", "B", "B", "B", "Y", "Y", "Y", "B", "B", "B", "B", "B", "B", "Y", "Y", "Y", "B", "B", "B", "B", "B", "B", "Y", "Y", "Y", "B", "B", "B", "B", "B", "B", "Y", "Y", "Y", "B", "B", "B"], "cartesian_positions_angstrom": [[-2.57, 2.652, -11.611], [-2.372, 7.763, -11.533], [0.459, 3.726, -11.481], [-0.178, 6.232, -11.03], [-3.256, 5.261, -10.854], [-4.168, 2.639, -10.884], [-0.178, 1.228, -10.786], [-1.21, 3.492, -10.765], [1.577, 4.505, -10.102], [-1.932, 7.664, -9.871], [-4.616, 2.987, -9.332], [-1.47, 3.203, -9.299], [1.49, 5.972, -9.327], [1.542, 3.156, -9.235], [-1.616, 6.306, -9.185], [-3.041, 3.071, -8.24], [3.024, 6.124, -8.188], [0.027, 3.122, -8.18], [-0.025, 6.146, -8.155], [-3.105, 6.163, -8.09], [-0.0, 1.534, -7.112], [-3.05, 1.55, -7.099], [-3.08, 4.59, -7.081], [-0.013, 4.629, -7.044], [-3.086, 7.716, -7.038], [-4.623, 4.604, -6.004], [-1.53, 1.545, -5.999], [-1.523, 7.705, -5.993], [-1.547, 4.611, -5.981], [1.529, 4.632, -5.967], [-4.615, 3.079, -4.896], [1.537, 3.073, -4.904], [1.539, 6.169, -4.89], [-1.538, 3.075, -4.893], [-1.54, 6.16, -4.901], [0.0, 6.157, -3.81], [-3.079, 3.079, -3.81], [-3.079, 6.157, -3.81], [0.0, 0.0, -3.81], [0.0, 3.079, -3.81], [-3.079, 1.539, -2.721], [-3.079, 4.618, -2.721], [-3.079, 7.696, -2.721], [0.0, 1.539, -2.721], [0.0, 4.618, -2.721], [1.539, 4.618, -1.633], [-1.539, 1.539, -1.633], [-1.539, 4.618, -1.633], [-1.539, 7.696, -1.633], [-4.618, 4.618, -1.633], [1.539, 6.157, -0.544], [-1.539, 3.079, -0.544], [-1.539, 6.157, -0.544], [-4.618, 3.079, -0.544], [1.539, 3.079, -0.544], [-3.079, 6.157, 0.544], [0.0, 0.0, 0.544], [0.0, 3.079, 0.544], [0.0, 6.157, 0.544], [-3.079, 3.079, 0.544], [-3.079, 7.696, 1.633], [0.0, 1.539, 1.633], [0.0, 4.618, 1.633], [-3.079, 1.539, 1.633], [-3.079, 4.618, 1.633], [-1.539, 4.618, 2.721], [-1.539, 7.696, 2.721], [-4.618, 4.618, 2.721], [1.539, 4.618, 2.721], [-1.539, 1.539, 2.721], [-1.539, 6.157, 3.81], [-4.618, 3.079, 3.81], [1.539, 3.079, 3.81], [1.539, 6.157, 3.81], [-1.539, 3.079, 3.81], [-0.002, 3.078, 4.897], [0.001, 6.154, 4.894], [-3.08, 3.077, 4.898], [-3.08, 6.156, 4.895], [0.0, -0.001, 4.896], [-3.082, 7.696, 5.985], [0.0, 7.69, 5.986], [-3.081, 4.619, 5.989], [-0.004, 4.618, 5.988], [-0.0, 1.538, 5.989], [-1.542, 7.685, 7.067], [1.536, 4.616, 7.072], [-1.544, 4.62, 7.076], [-1.54, 1.536, 7.074], [-4.62, 4.622, 7.076], [-4.608, 3.065, 8.141], [-1.52, 3.079, 8.157], [1.518, 6.148, 8.17], [-4.615, 6.169, 8.176], [-1.57, 6.156, 8.183], [-3.059, 3.08, 9.217], [-3.069, 9.216, 9.212], [0.013, 3.09, 9.265], [-0.037, 6.151, 9.263], [-3.108, 6.154, 9.303], [0.072, 1.518, 10.257], [-3.08, 1.575, 10.306], [-3.069, 4.571, 10.352], [-0.042, 4.613, 10.393], [-3.114, 7.716, 10.39], [-1.458, 1.288, 11.251], [-1.534, 7.833, 11.406], [-4.591, 4.403, 11.444], [1.461, 4.984, 11.473], [-1.576, 4.635, 11.49], [-4.888, 3.003, 13.168], [-1.828, 4.048, 13.406], [1.259, 4.95, 13.487], [-2.785, 6.421, 13.518], [0.294, 2.414, 13.579], [0.364, 7.418, 13.617], [-3.492, 3.9, 14.066], [2.633, 5.962, 14.061], [-0.421, 4.944, 14.167], [-3.908, 4.989, 15.533], [-0.792, 0.902, 15.55], [-0.826, 6.028, 15.573], [-4.745, 2.435, 15.879], [-1.662, 3.45, 15.927], [1.43, 4.482, 15.961], [0.551, 1.952, 16.281], [-2.529, 6.055, 16.266], [0.545, 7.078, 16.306], [0.18, 3.034, 17.877], [-2.895, 7.159, 17.837], [-2.895, 2.016, 17.847], [-0.683, 0.494, 18.221], [-3.749, 4.591, 18.223], [-0.678, 5.624, 18.216], [1.536, 4.079, 18.615], [-1.541, 8.21, 18.573], [-1.528, 3.055, 18.601], [1.166, 5.186, 20.189], [-4.988, 3.143, 20.162], [-1.901, 4.154, 20.107], [0.313, 2.632, 20.566], [-2.81, 6.774, 20.453], [-2.794, 1.603, 20.518], [2.545, 6.263, 20.922], [-3.611, 4.168, 20.875], [-0.543, 5.216, 20.862]]}}], "notes_on_the_results": {"notes": ["the search could add or remove atoms at the chemical potentials given, as if from a reservoir, and the interface energy includes what that gained; had the two crystals been their only source, with pure elements left over, the same cells would give 2.09 J/m², or less if those elements reacted in turn"]}, "run_times": ["structure search with the learned potential PET-MAD, 2 runs (146 to 170 atoms): 711 to 972 s each on 16 vCPUs (AMD EPYC).", "r²SCAN relaxation in our DFT code (146 atoms): 127 s on 16 vCPUs (Intel Xeon).", "r²SCAN single point in our DFT code (146 atoms): 182 s on 16 vCPUs (AMD EPYC)."]}